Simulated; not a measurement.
{"conductor": "Al2Sc (C15)", "space_group": "Fd-3m (227)", "shape": "a free-standing (110) film with both faces ending in Al", "atoms_in_the_bare_cut's_repeat": "Al18Sc8", "nominal_thickness_nm_at_r²SCAN's_lattice": 1.16, "series": ["The (110) films of Al2Sc (C15) with both faces ending in Al", "Conductors' bare films of about 1.15 nm in thickness"], "about": "The ballistic conductance counts the channels that are open along the current, with the atoms at rest. It's the most that this perfect periodic structure could pass, with ideal contacts, and isn't a resistivity: a real line conducts far less once it's longer than a mean free path, and roughness can scatter its surface's states most.", "method": "Plane-wave PAW DFT in VASP, in r²SCAN, PBEsol and RPBE, at 450 eV, with the datasets Al and Sc_sv, about 15 Å of vacuum and no dipole correction. The structure is r²SCAN's, and in PBEsol and RPBE it's scaled evenly to that method's own bulk volume, without being relaxed again. The self-consistent run, which gives the work function, has a Gaussian smearing of 0.06 eV, and k-points that span 60 Å or more. In its fixed potential we took the bands and their slopes at 54 k-points in r²SCAN. Our own script then continued each level linearly across its cell of that mesh, found the chemical potential at 300 K, and averaged the number of open channels over the electrons' energies. The bulk's values are calculated likewise, along the same direction. The nominal thickness is that of a layer that holds the conductor's atoms at the bulk's mean volume for an atom. The excess energy is at 0 K, over as much of the bulk crystal as its atoms make, with the rest as Al metal. That is a lower bound, as the conductor may form a richer compound before it can stand beside that element. 1 fΩ m² is 10⁻¹⁵ Ω m², and one quantum is 77.5 µS.", "structure_found_by": "It's a flat cut through the crystal. It keeps r²SCAN's bulk lattice along its plane, in the shortest repeat. PBEsol relaxed all its atoms, both as cut and from a shaken start with no symmetry. The shaken one ended no lower, to within 8 meV, so r²SCAN then relaxed the other. Longer repeats and other packings weren't searched, so it needn't be the lowest form, and a real film might reconstruct or break up. r²SCAN's relaxation has 0.1 eV of smearing, and k-points that span 40 Å or more. With those it also tried a start with parallel moments and one with mixed signs. No moment of 0.1 μB stayed that lowers the cell by 3 meV, so the final runs start with no spin.", "tests": "Our sums gave free electrons' exact conductance within 1% in one, two and three dimensions, but they can miscount at a node or a small gap, usually upwards, unless the mesh there is very fine. Several metals' bulk conductances are within about 1% of those that a second code, our DFT code, gave by another method, and CoSi's and CuAl2's within 3%. A finer mesh moved most tested bulks' by at most about 1%. In seven films, of Cu, Ru, Mo, NiAl, MoP, CoSi and NbAs, a cutoff of 600 eV, 5 Å more vacuum, denser k-points or a finer mesh for the bands moved r²SCAN's conductance by at most 1.1%, its excess energy by 0.4% and its work function by 0.03 eV (0.7%). ", "lab_check": "The conductance hasn't been checked against measurements. The work functions missed our check, on 24 clean faces of ten elements, in films of 1.5 nm or more, against Derry, Kern and Worth's recommended values (as arXiv:1902.07811 quotes them). On average r²SCAN's were 0.28 eV (5.9%) off, PBEsol's 0.20 eV (4.2%) and RPBE's 0.41 eV (8.7%), mostly too low, where our mark was 5%. Their changes between faces were 38 to 43% off, against a mark of 35%, though about 89% had the right sign.", "results": {"r²SCAN": {"ballistic_conductance_along": {"[1-10]": {"in_quanta_of_2e2_over_h_per_nm_of_width": 6.34, "per_area_of_the_cross_section_per_fOhm_m2": 0.424, "the_bulk's_per_fOhm_m2": 0.544, "over_the_bulk's": 0.78, "quanta_with_the_chemical_potential_shifted_by_eV": {"-0.2": 9.59, "-0.1": 8.3, "+0.1": 5.87, "+0.2": 6.95}}, "[001]": {"in_quanta_of_2e2_over_h_per_nm_of_width": 5.44, "per_area_of_the_cross_section_per_fOhm_m2": 0.364, "the_bulk's_per_fOhm_m2": 0.534, "over_the_bulk's": 0.682, "quanta_with_the_chemical_potential_shifted_by_eV": {"-0.2": 8.84, "-0.1": 7.48, "+0.1": 4.91, "+0.2": 6.0}}}, "density_of_states_at_the_chemical_potential_per_eV_and_atom_of_the_conductor": 0.572, "the_bulk's_density_of_states": 0.564, "work_function_eV": 4.42, "excess_energy_eV_per_atom": 0.279, "excess_energy_per_nominal_surface_J_m2": 1.44}, "PBEsol": {"lengths_scaled_by": 0.9965, "ballistic_conductance_along": {"[1-10]": {"in_quanta_of_2e2_over_h_per_nm_of_width": 6.62, "per_area_of_the_cross_section_per_fOhm_m2": 0.445, "the_bulk's_per_fOhm_m2": 0.545, "over_the_bulk's": 0.816, "quanta_with_the_chemical_potential_shifted_by_eV": {"-0.2": 9.04, "-0.1": 8.7, "+0.1": 6.13, "+0.2": 6.89}}, "[001]": {"in_quanta_of_2e2_over_h_per_nm_of_width": 5.49, "per_area_of_the_cross_section_per_fOhm_m2": 0.369, "the_bulk's_per_fOhm_m2": 0.533, "over_the_bulk's": 0.691, "quanta_with_the_chemical_potential_shifted_by_eV": {"-0.2": 8.43, "-0.1": 7.52, "+0.1": 4.72, "+0.2": 6.12}}}, "density_of_states_at_the_chemical_potential_per_eV_and_atom_of_the_conductor": 0.666, "the_bulk's_density_of_states": 0.627, "work_function_eV": 4.37, "excess_energy_eV_per_atom": 0.285, "excess_energy_per_nominal_surface_J_m2": 1.48}, "RPBE": {"lengths_scaled_by": 1.0119, "ballistic_conductance_along": {"[1-10]": {"in_quanta_of_2e2_over_h_per_nm_of_width": 6.36, "per_area_of_the_cross_section_per_fOhm_m2": 0.421, "the_bulk's_per_fOhm_m2": 0.533, "over_the_bulk's": 0.789, "quanta_with_the_chemical_potential_shifted_by_eV": {"-0.2": 9.0, "-0.1": 8.6, "+0.1": 6.04, "+0.2": 6.67}}, "[001]": {"in_quanta_of_2e2_over_h_per_nm_of_width": 5.47, "per_area_of_the_cross_section_per_fOhm_m2": 0.362, "the_bulk's_per_fOhm_m2": 0.523, "over_the_bulk's": 0.692, "quanta_with_the_chemical_potential_shifted_by_eV": {"-0.2": 8.41, "-0.1": 7.71, "+0.1": 4.8, "+0.2": 6.13}}}, "density_of_states_at_the_chemical_potential_per_eV_and_atom_of_the_conductor": 0.664, "the_bulk's_density_of_states": 0.631, "work_function_eV": 4.26, "excess_energy_eV_per_atom": 0.241, "excess_energy_per_nominal_surface_J_m2": 1.21}}, "agreement_on_the_conductance_per_area": {"[1-10]": {"range_across_methods_as_percent_of_their_mean": 6, "it_is": "below the bulk's in every method"}, "[001]": {"range_across_methods_as_percent_of_their_mean": 2, "it_is": "below the bulk's in every method"}}, "inside_the_film": {"about": "In r²SCAN. The shares of the conductance along [1-10] weigh each state by its projections on the atoms' spheres, which favour d orbitals.", "layers": 9, "spacings_of_the_top_layers_in_the_bulk_and_here_A": [[1.336, 1.18], [1.336, 1.413], [1.336, 1.335]], "percent_of_the_conductance_by_layer_from_the_top": [["Al2", 4.2], ["Al2Sc2", 22.1], ["Al2", 1.8], ["Al2Sc2", 21.4], ["Al2", 0.9], ["Al2Sc2", 21.4], ["Al2", 1.8], ["Al2Sc2", 22.1], ["Al2", 4.2]]}, "structure_in_r²SCAN": {"repeat_A": [[5.3436, 0.0, 0.0], [0.0, 7.557, 0.0]], "currents'_directions": {"[1-10]": [1.0, 0.0, 0.0], "[001]": [0.0, 1.0, 0.0]}, "atoms_A": [["Al", 2.672, 8.789, 7.586], ["Al", 0.0, 4.435, 7.586], ["Al", 4.008, 6.612, 8.675], ["Al", 1.336, 6.612, 8.675], ["Sc", 0.0, 9.391, 8.857], ["Sc", 2.672, 11.391, 8.857], ["Al", 0.0, 4.772, 10.179], ["Al", 2.672, 8.452, 10.179], ["Al", 1.336, 10.391, 11.52], ["Al", 4.008, 10.391, 11.52], ["Sc", 2.672, 5.673, 11.509], ["Sc", 0.0, 7.552, 11.509], ["Al", 2.672, 8.502, 12.85], ["Al", 0.0, 4.723, 12.85], ["Al", 4.008, 6.612, 14.18], ["Al", 1.336, 6.612, 14.18], ["Sc", 0.0, 9.451, 14.191], ["Sc", 2.672, 11.33, 14.191], ["Al", 0.0, 4.674, 15.521], ["Al", 2.672, 8.551, 15.521], ["Al", 1.336, 10.391, 17.025], ["Al", 4.008, 10.391, 17.025], ["Sc", 2.672, 5.612, 16.843], ["Sc", 0.0, 7.613, 16.843], ["Al", 2.672, 8.214, 18.114], ["Al", 0.0, 5.011, 18.114]]}, "run_times": ["r²SCAN relaxation of a bulk crystal, in VASP, 4 runs (1 to 6 atoms): 12 to 64 s each on 16 vCPUs (AMD EPYC, Intel Xeon).", "r²SCAN bands of a bulk crystal, in VASP (6 atoms): 195 s on 32 vCPUs (AMD EPYC).", "PBEsol relaxation of a bulk crystal, in VASP, 4 runs (1 to 6 atoms): 6 to 39 s each on 16 vCPUs (AMD EPYC, Intel Xeon).", "PBEsol bands of a bulk crystal, in VASP (6 atoms): 81 s on 32 vCPUs (AMD EPYC).", "RPBE relaxation of a bulk crystal, in VASP, 4 runs (1 to 6 atoms): 6 to 61 s each on 16 vCPUs (AMD EPYC, Intel Xeon).", "RPBE bands of a bulk crystal, in VASP (6 atoms): 93 s on 32 vCPUs (AMD EPYC).", "PBEsol relaxation of a film, in VASP, 2 runs (26 atoms): 335 to 637 s each on 32 vCPUs (AMD EPYC).", "r²SCAN relaxation of a film, in VASP (26 atoms): 1,248 s on 32 vCPUs (AMD EPYC).", "r²SCAN single point of a film, in VASP, 2 runs (26 atoms): 1,189 to 1,201 s each on 32 vCPUs (AMD EPYC).", "r²SCAN bands of a film, in VASP (26 atoms): 2,990 s on 32 vCPUs (AMD EPYC).", "r²SCAN single point of a bulk crystal, in VASP, 2 runs (1 to 6 atoms): 20 to 349 s each on 16 vCPUs (AMD EPYC).", "PBEsol bands of a film, in VASP (26 atoms): 1,599 s on 32 vCPUs (AMD EPYC).", "PBEsol single point of a bulk crystal, in VASP, 2 runs (1 to 6 atoms): 5 to 152 s each on 16 vCPUs (AMD EPYC).", "RPBE bands of a film, in VASP (26 atoms): 750 s on 32 vCPUs (AMD EPYC).", "RPBE single point of a bulk crystal, in VASP, 2 runs (1 to 6 atoms): 37 to 101 s each on 16 vCPUs (AMD EPYC)."]}